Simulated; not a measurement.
{"formula": "NaTlTcBr6", "space_group": "P-31c", "property": "magnetic ground state among collinear orders", "method": {"name": "r²SCAN+rVV10", "program": "dft", "known_error": "On insulators without a U in our tests, it told rightly whether a magnet has a net moment or is an antiferromagnet in 124 of 135, missed measured ordered moments by 0.4 μB on average, and gave an order to 9 of 22 that really have none. Its competing phases and elements may have used any of our builds. Put on one zero, their energies agreed within 0.13 meV per atom in nine of ten, but about one magnetic run in fifty ended in another state."}, "notes": ["The moments are spins alone, and a site's is that within a sphere whose radius is about 0.4 of its atom's shortest bond. That holds only a third to three quarters of a 4d or 5d ion's spin.", "The values with spin–orbit coupling rest on a further run, with no atom moved and the spins started along c. All the others leave it out.", "Without a U, the gap in r²SCAN+rVV10 of a compound with moments on an open d shell can be several times too narrow."], "caution": "Some of these results are doubtful; see the notes after them.", "values": {"magnetic_order": "antiferromagnetic", "kind_of_order_is_decided_in_this_method": true, "net_moment_μB_per_formula_unit": 0.0, "site_moments_μB": {"Tc": [2.19, -2.19], "Br": [0.03, -0.03]}, "with_spin_orbit": {"sizes_of_spin_moments_μB": {"Tc": 2.18}}, "without_it_on_the_same_k_points": {"sizes_of_spin_moments_μB": {"Tc": 2.18}}, "list_of_orders": [{"order": "spins opposed in 2/3 of the Tc–Tc pairs at 7.20 Å and half at 7.71 Å", "energy_meV_per_magnetic_atom": -6.8}, {"order": "the ground state's order (spins opposed in 2/3 of the Tc–Tc pairs at 7.20 Å and 1/3 at 7.71 Å)", "energy_meV_per_magnetic_atom": -6.8}, {"order": "spins opposed in 2/3 of the Tc–Tc pairs at 7.20 Å and 2/3 at 7.71 Å", "energy_meV_per_magnetic_atom": -6.8}, {"order": "spins opposed in none of the Tc–Tc pairs at 7.20 Å and all at 7.71 Å", "energy_meV_per_magnetic_atom": -6.2}, {"order": "parallel spins", "energy_meV_per_magnetic_atom": 0}]}, "structure": {"cell": {"a": 7.195, "c": 12.987}, "sites": [["Na", "2c", "1/3", "2/3", 0.25], ["Tl", "2b", 0, 0, 0], ["Tc", "2d", "2/3", "1/3", 0.25], ["Br", "12i", 0.041, 0.391, 0.6363]], "relaxed_in": "r²SCAN+rVV10", "starting_structure": "a calculated one from the Alexandria database"}, "ground_state": {"method": "r²SCAN+rVV10", "program": "dft", "energy_above_hull_meV_per_atom": 51}, "notes_on_the_results": {"notes": ["By their coarse meshes of k-points, the list's energies can be several meV off.", "Spins are opposed in 2/3 of the Tc–Tc pairs at 7.20 Å and in 1/3 at 7.71 Å. The spins form (100) layers 2.1 to 4.2 Å apart, two up and two down. With its spins parallel, the net moment is 3.00 μB per formula unit, which counts the spin outside the spheres too.", "This is the lowest state found from seven collinear starts. The list's distances and energies, per Tc, are from rougher runs with fewer k-points, on the structure relaxed from parallel spins. With the two compared states relaxed and with the full k-points, this state lies 6.9 meV per Tc below parallel spins. The list leaves out further states, from −3.2 up."]}}